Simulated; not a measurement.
{"formula": "Ga8As7P", "space_group": "F-43m", "property": "Seebeck coefficient against doping and temperature", "of": {"carriers": "electrons"}, "method": {"name": "Boltzmann equation at a constant relaxation time, on r²SCAN's bands with spin–orbit coupling", "program": "The DFT code and BoltzTraP2 26.3.1"}, "notes": ["BoltzTraP2 interpolated the bands from 62 k-points that symmetry leaves distinct, and misses further points near the edges by about 1 meV.", "Each mass is that of one parabolic band with as many electrons and the same conductivity or Seebeck coefficient.", "While one sign of carrier conducts, the coefficient depends on how the relaxation time changes with energy, and not on its length. The second set of values has scattering in proportion to the density of states, which in doped crystals missed measurements by more, nearly always falling short, and sometimes had the wrong sign.", "Doping only moves the Fermi level in the static crystal's bands, which is crude at 10²¹ per cm³. Phonon drag and polarons are left out, and whether the crystal can be so doped or so heated isn't calculated.", "The remaining notes are on the crystal's structure and ground state.", "The gap in r²SCAN is typically 20 to 30% too narrow, by our tests."], "caution": "Some of these results are doubtful; see the notes after them.", "structure": {"cell": {"a": 11.278}, "sites": [["Ga", "16e", 0.1251, 0.1251, 0.1251], ["Ga", "16e", 0.6227, 0.6227, 0.6227], ["As", "4a", 0, 0, 0], ["As", "24g", -0.0001, 0.25, 0.25], ["P", "4b", 0.5, 0.5, 0.5]], "relaxed_in": "r²SCAN", "starting_structure": "an ordered model of a disordered alloy, made by putting other elements into a structure from the Materials Project or the Crystallography Open Database and relaxing it with the learned potential PET-OMat"}, "values": {"net_doping_per_cm3": [1e+18, 1e+19, 1e+20, 1e+21], "seebeck_coefficient_microvolt_per_K": {"300 K": [-158, -51, -87, null], "600 K": [-270, -155, -142, null], "900 K": [-416, -268, -191, null]}, "seebeck_coefficient_with_scattering_by_density_of_states_microvolt_per_K": {"300 K": [-108, 5, -5, null], "600 K": [-184, -28, 36, null], "900 K": [-261, -86, 25, null]}, "conductivity_over_relaxation_time_1e18_per_ohm_m_s": {"300 K": [0.38, 2.7, 14, null], "600 K": [0.31, 2.3, 14, null], "900 K": [0.21, 1.8, 13, null]}, "undoped_seebeck_coefficient_microvolt_per_K": {"600 K": -572, "900 K": -357}, "undoped_seebeck_coefficient_with_scattering_by_density_of_states_microvolt_per_K": {"600 K": -824, "900 K": -544}, "undoped_conductivity_over_relaxation_time_1e18_per_ohm_m_s": {"600 K": 0.00018, "900 K": 0.0086}, "undoped_carriers_of_each_sign_per_cm3": {"600 K": 460000000000000.0, "900 K": 3.1e+16}, "fermi_level_above_the_conduction_band_bottom_eV": {"300 K": [0.04, 0.21, 0.38, null], "600 K": [-0.01, 0.16, 0.35, null], "900 K": [-0.12, 0.08, 0.31, null]}, "conductivity_mass_in_electron_masses": {"300 K": [0.074, 0.11, 0.2, null], "600 K": [0.092, 0.12, 0.2, null], "900 K": [0.13, 0.15, 0.22, null]}, "seebeck_mass_in_electron_masses": {"300 K": [0.066, 0.08, 0.66, null], "600 K": [0.086, 0.15, 0.61, null], "900 K": [0.18, 0.26, 0.64, null]}, "highest_power_factor_over_relaxation_time_1e10_W_per_m_K2_s": {"300 K": 11, "600 K": 34, "900 K": 70}, "doping_at_that_power_factor_per_cm3": {"300 K": 1e+20, "600 K": 3e+20, "900 K": 5e+20}, "seebeck_coefficient_at_that_power_factor_microvolt_per_K": {"300 K": -76, "600 K": -103, "900 K": -120}, "with_a_coefficient_of_at_least_100_microvolt_per_K": {"highest_power_factor_over_relaxation_time_1e10_W_per_m_K2_s": {"300 K": 0.96}, "doping_at_that_power_factor_per_cm3": {"300 K": 1e+18}, "seebeck_coefficient_at_that_power_factor_microvolt_per_K": {"300 K": -135}}, "gap_of_these_bands_eV": 1.01}, "ground_state": {"method": "r²SCAN", "program": "dft", "energy_above_hull_meV_per_atom": 3, "magnetic_order": "none"}, "notes_on_the_results": {"notes": ["The bands have a gap of 1.01 eV, against a gap of 1.10 eV without spin–orbit coupling.", "Within 0.3 eV of their bottom, the conduction bands have minima at Γ (one valley) and at Γ (one valley, shared by 3 bands, 0.30 eV higher).", "The undoped values hang on the gap, and the coefficient above all on the assumption that electrons and holes have the same relaxation time. At 600 and 900 K they hold only for a perfect crystal, since a real one's defects can outnumber so few carriers. At 600 K the coefficient can be tens of μV/K off, since the sums count no state over 18 kT from the Fermi level. At 300 K the gap is too wide for the sums to give them.", "A null Seebeck coefficient at one doping is where the Fermi level would lie over 0.5 eV beyond the gap, which wasn't calculated.", "The highest power factor is sought among the dopings of 10¹⁷ to 10²¹ per cm³ that give the coefficient the carriers' own sign, and leave the Fermi level within 0.5 eV of the gap. At 900 K it is still rising at one of those limits. At 300 K its coefficient is under 100 μV/K in size, so the carriers' own conduction of heat would leave a poor thermoelectric."], "on_the_method": {"known_error": "In our only tests with gaps over 1 eV in r²SCAN, on three oxides and TiCoSb, whose gaps reach 2.2 eV, it fell short of all 14 measured coefficients, typically by a third."}}, "run_times": {"this_property": ["r²SCAN+SOC single point with band energies, 4 runs (16 atoms, 3×3×3 k-mesh): from 14 s (bands at 7 k-points) to 40 s (bands at 40 k-points) on 16 vCPUs (AMD EPYC), summing to 1.7 min.", "BoltzTraP2, band interpolation and Boltzmann transport (16 atoms, 32 bands, 62 irreducible k-points): 8 s on 4 vCPUs (AMD EPYC).", "BoltzTraP2, band interpolation and search for valleys (16 atoms, 32 bands, 62 irreducible k-points): 11 s on 4 vCPUs (AMD EPYC).", "Together these used 28 vCPU-minutes."]}}